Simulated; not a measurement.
{"material": "BiBrTe on BiOBr", "family": "stacked monolayers of unlike semiconductors", "design": {"first": "BiOBr", "second": "BiBrTe"}, "what": "The band offsets of one monolayer on another. The barrier for an electron is the second sheet's conduction edge less the first's, and for a hole the first's valence edge less the second's. Where a sheet's two faces are of different elements, the one named last faces the other sheet. A polar sheet's free structure may be given either way up. No sheet's stability was tested. Structures are Cartesian, in Å.", "method": "The programs are VASP 6.6.1 (our patched build r9) and our DFT code, both without spin polarisation. Each free sheet is relaxed in r²SCAN+rVV10 in VASP, within its structure type, after a rough relaxation in PBEsol. Its band edges against the vacuum are from HSE06 in VASP, plus a shift by spin–orbit coupling. Its r²SCAN edges, which are given for comparison, are also VASP's, without the coupling. For BiOBr, the spin–orbit shift is the difference between HSE06's bands with and without the coupling, in our DFT code. That sheet's bands are then interpolated onto a finer k-mesh, with the help of r²SCAN's bands with the coupling, also from our DFT code. For BiBrTe, the spin–orbit shift is the difference between HSE06's bands with and without the coupling, in our DFT code. That sheet's bands are then interpolated onto a finer k-mesh, with the help of r²SCAN's bands with the coupling, also from our DFT code. The rise in the vacuum level across BiBrTe is from HSE06 in VASP, plus what the coupling adds to it in our DFT code's HSE06. A slightly strained common cell gives the spacing, the binding and the dipole that joining makes, which is added to the offsets. The stack is relaxed in r²SCAN+rVV10 in VASP, with no dipole correction, and then in our DFT code, with a dipole correction, to forces of 0.03 eV/Å. Its binding and dipole are from single points in r²SCAN+rVV10 in our DFT code, with a dipole correction and without spin–orbit coupling. The common cell stands for a twisted or incommensurate stack, on which the spacing and binding depend. The sheets' mixing of states and screening of each other are left out, as are excitons, and an alloy is one ordered cell. The check against measurements used only VASP, with spin–orbit shifts from r²SCAN, so the steps in our DFT code are untested against measurement.", "check_against_measurements": {"summary": "No barrier for electrons was scored against a measurement in this family. Five between dichalcogenides of Mo, W or Pt were missed by 0.07 eV on average (Baranowski 2017, Li 2021, Catanzaro 2023, Zhao 2024, Zhang 2025). The one that was found for another sheet, from MoS₂ into BN, is converted from two measurements for holes that disagree (Xing 2020, Huberich 2026), and the calculation is 1.3 eV under their mean. The barrier for holes failed its check, mostly through doubtful measurements that it missed by up to 2.8 eV, as from WSe₂ into SnS₂ (Zribi 2019). It was 0.4 to 0.5 eV too small into BN from three dichalcogenides (Ulstrup 2019, Sushko 2020, Magorrian 2022), and 0.4 too large from MoSe₂ into PbI₂ (Xiao 2020). From WS₂ into GaS it is 0.97 eV, against 0.58 for stoichiometric GaS and 0.92 for a sulphur-poor film (Lu 2021). The least change below is a guess from those misses. No binding energy was checked.", "properties": {"barrier for electrons": {"bar": "unchecked", "least_change_taken_as_resolved": "0.6 eV"}}, "failed": {"barrier for holes": "an error in a change of 1.12 eV, against a bar of 0.35 and 1.07 for predicting no change, mostly through three doubtful measurements among nine"}}, "caution": "Some of these results are doubtful; see the notes after them.", "first": {"name": "BiOBr", "formula": "BiOBr", "structure_type": "square, like PbFCl", "edges_against_the_facing_vacuum_eV": {"r2SCAN": {"valence": -7.564, "conduction": -4.671}, "HSE06": {"valence": -7.965, "conduction": -4.554}, "HSE06_with_spin_orbit_shift": {"valence": -7.894, "conduction": -4.886}}, "edges_in_this_cell's_zone": ["0.43 Å⁻¹ from Γ", "Γ"], "gap_eV": 3.008, "least_direct_gap_eV": 3.494, "vacuum_rise_from_far_to_facing_side_eV": 0.0, "before_relaxing": {"symbols": ["Br", "Bi", "O", "O", "Bi", "Br"], "cell": [[3.876, 0.0, 0.0], [0.0, 3.876, 0.0], [0.0, 0.0, 19.5568]], "positions": [[0.0, 1.938, 7.0], [1.938, 0.0, 8.57], [0.0, 0.0, 9.7784], [1.938, 1.938, 9.7784], [0.0, 1.938, 10.9868], [1.938, 0.0, 12.5568]]}, "relaxed": {"symbols": ["Br", "Bi", "O", "O", "Bi", "Br"], "cell": [[3.898325, 0.0, 0.0], [0.0, 3.898325, 0.0], [0.0, 0.0, 19.696938]], "positions": [[0.0, 1.949162, 7.0], [1.949162, 0.0, 8.593389], [0.0, 0.0, 9.848469], [1.949162, 1.949162, 9.848469], [0.0, 1.949162, 11.103549], [1.949162, 0.0, 12.696938]]}}, "second": {"name": "BiBrTe", "formula": "BiTeBr", "structure_type": "octahedra, like CdI₂", "edges_against_the_facing_vacuum_eV": {"r2SCAN": {"valence": -5.971, "conduction": -3.974}, "HSE06": {"valence": -6.179, "conduction": -3.907}, "HSE06_with_spin_orbit_shift": {"valence": -5.849, "conduction": -4.624}}, "edges_in_this_cell's_zone": ["0.24 Å⁻¹ from Γ", "Γ"], "gap_eV": 1.226, "least_direct_gap_eV": 1.325, "vacuum_rise_from_far_to_facing_side_eV": -1.069, "before_relaxing": {"symbols": ["Br", "Bi", "Te"], "cell": [[4.0326, 0.0, 0.0], [-2.0163, 3.492334, 0.0], [0.0, 0.0, 17.483081]], "positions": [[0.0, 2.328223, 7.0], [0.0, 0.0, 8.591157], [2.0163, 1.164111, 10.483081]]}, "relaxed": {"symbols": ["Br", "Bi", "Te"], "cell": [[4.280194, 0.0, 0.0], [-2.140097, 3.706757, 0.0], [0.0, 0.0, 17.579722]], "positions": [[-0.0, 2.471171, 7.0], [-0.0, 0.0, 8.828595], [2.140097, 1.235586, 10.579722]]}}, "alignment": "type II, with electrons in BiOBr and holes in BiBrTe, 0.92 eV apart", "barriers_from_first_into_second_eV": {"electron": 0.301, "hole": -2.084}, "stack": {"principal_strains": [[0.0032, -0.0243], [0.0262, -0.0032]], "spacing_A": 3.54, "rigid_binding_meV_per_A2": 10.96, "rise_of_second_sheet_by_the_dipole_eV": 0.039, "before_relaxing": {"symbols": ["Br", "Bi", "O", "O", "Bi", "Br", "Br", "Bi", "O", "O", "Bi", "Br", "Br", "Bi", "O", "O", "Bi", "Br", "Br", "Bi", "O", "O", "Bi", "Br", "Br", "Bi", "O", "O", "Bi", "Br", "Br", "Bi", "O", "O", "Bi", "Br", "Br", "Bi", "O", "O", "Bi", "Br", "Br", "Bi", "O", "O", "Bi", "Br", "Br", "Bi", "O", "O", "Bi", "Br", "Br", "Bi", "O", "O", "Bi", "Br", "Br", "Bi", "O", "O", "Bi", "Br", "Br", "Bi", "O", "O", "Bi", "Br", "Br", "Bi", "Te", "Br", "Bi", "Te", "Br", "Bi", "Te", "Br", "Bi", "Te", "Br", "Bi", "Te", "Br", "Bi", "Te", "Br", "Bi", "Te", "Br", "Bi", "Te", "Br", "Bi", "Te", "Br", "Bi", "Te", "Br", "Bi", "Te"], "cell": [[11.511144, 0.0, 0.0], [0.397877, 15.507985, 0.0], [0.0, 0.0, 26.74166]], "positions": [[2.216931, 11.630989, 7.0], [0.248673, 9.692491, 8.593389], [0.298408, 11.630989, 9.848469], [2.167197, 9.692491, 9.848469], [2.216931, 11.630989, 11.103549], [0.248673, 9.692491, 12.696938], [6.053979, 11.630989, 7.0], [4.085721, 9.692491, 8.593389], [4.135456, 11.630989, 9.848469], [6.004245, 9.692491, 9.848469], [6.053979, 11.630989, 11.103549], [4.085721, 9.692491, 12.696938], [9.891027, 11.630989, 7.0], [7.922769, 9.692491, 8.593389], [7.972504, 11.630989, 9.848469], [9.841293, 9.692491, 9.848469], [9.891027, 11.630989, 11.103549], [7.922769, 9.692491, 12.696938], [2.117462, 7.753993, 7.0], [0.149204, 5.815495, 8.593389], [0.198938, 7.753993, 9.848469], [2.067727, 5.815495, 9.848469], [2.117462, 7.753993, 11.103549], [0.149204, 5.815495, 12.696938], [5.95451, 7.753993, 7.0], [3.986252, 5.815495, 8.593389], [4.035986, 7.753993, 9.848469], [5.904775, 5.815495, 9.848469], [5.95451, 7.753993, 11.103549], [3.986252, 5.815495, 12.696938], [9.791558, 7.753993, 7.0], [7.8233, 5.815495, 8.593389], [7.873034, 7.753993, 9.848469], [9.741823, 5.815495, 9.848469], [9.791558, 7.753993, 11.103549], [7.8233, 5.815495, 12.696938], [2.017993, 3.876996, 7.0], [0.049735, 1.938499, 8.593389], [0.099469, 3.876996, 9.848469], [1.968258, 1.938499, 9.848469], [2.017993, 3.876996, 11.103549], [0.049735, 1.938499, 12.696938], [5.855041, 3.876996, 7.0], [3.886783, 1.938499, 8.593389], [3.936517, 3.876996, 9.848469], [5.805306, 1.938499, 9.848469], [5.855041, 3.876996, 11.103549], [3.886783, 1.938499, 12.696938], [9.692089, 3.876996, 7.0], [7.723831, 1.938499, 8.593389], [7.773565, 3.876996, 9.848469], [9.642354, 1.938499, 9.848469], [9.692089, 3.876996, 11.103549], [7.723831, 1.938499, 12.696938], [1.918523, 0.0, 7.0], [0.348142, 13.569488, 8.593389], [0.0, 0.0, 9.848469], [2.266666, 13.569488, 9.848469], [1.918523, 0.0, 11.103549], [0.348142, 13.569488, 12.696938], [5.755571, 0.0, 7.0], [4.18519, 13.569488, 8.593389], [3.837048, 0.0, 9.848469], [6.103714, 13.569488, 9.848469], [5.755571, 0.0, 11.103549], [4.18519, 13.569488, 12.696938], [9.592619, 0.0, 7.0], [8.022238, 13.569488, 8.593389], [7.674096, 0.0, 9.848469], [9.940762, 13.569488, 9.848469], [9.592619, 0.0, 11.103549], [8.022238, 13.569488, 12.696938], [8.249347, 10.508657, 19.74166], [9.007277, 12.858352, 17.913065], [6.553462, 12.388412, 16.161938], [9.187303, 6.279207, 19.74166], [9.945232, 8.628901, 17.913065], [7.491418, 8.158962, 16.161938], [10.125259, 2.049756, 19.74166], [10.883188, 4.399451, 17.913065], [8.429373, 3.929511, 16.161938], [4.099647, 11.918474, 19.74166], [4.857577, 14.268168, 17.913065], [2.403762, 13.798229, 16.161938], [5.037603, 7.689023, 19.74166], [5.795533, 10.038718, 17.913065], [3.341718, 9.568779, 16.161938], [5.975559, 3.459573, 19.74166], [6.733488, 5.809267, 17.913065], [4.279674, 5.339328, 16.161938], [7.311392, 14.738108, 19.74166], [7.671444, 1.579817, 17.913065], [5.217629, 1.109878, 16.161938], [0.887903, 9.09884, 19.74166], [1.645833, 11.448535, 17.913065], [10.703162, 10.978595, 16.161938], [1.825859, 4.86939, 19.74166], [2.583788, 7.219084, 17.913065], [11.641118, 6.749145, 16.161938], [2.763815, 0.639939, 19.74166], [3.521744, 2.989634, 17.913065], [1.067929, 2.519694, 16.161938], [11.461091, 13.328291, 19.74166], [0.31, 0.17, 17.913065], [9.765206, 15.208046, 16.161938]]}, "relaxed": {"symbols": ["Br", "Bi", "O", "O", "Bi", "Br", "Br", "Bi", "O", "O", "Bi", "Br", "Br", "Bi", "O", "O", "Bi", "Br", "Br", "Bi", "O", "O", "Bi", "Br", "Br", "Bi", "O", "O", "Bi", "Br", "Br", "Bi", "O", "O", "Bi", "Br", "Br", "Bi", "O", "O", "Bi", "Br", "Br", "Bi", "O", "O", "Bi", "Br", "Br", "Bi", "O", "O", "Bi", "Br", "Br", "Bi", "O", "O", "Bi", "Br", "Br", "Bi", "O", "O", "Bi", "Br", "Br", "Bi", "O", "O", "Bi", "Br", "Br", "Bi", "Te", "Br", "Bi", "Te", "Br", "Bi", "Te", "Br", "Bi", "Te", "Br", "Bi", "Te", "Br", "Bi", "Te", "Br", "Bi", "Te", "Br", "Bi", "Te", "Br", "Bi", "Te", "Br", "Bi", "Te", "Br", "Bi", "Te"], "cell": [[11.511144, 0.0, 0.0], [0.397877, 15.507985, 0.0], [0.0, 0.0, 26.874098]], "positions": [[2.214235, 11.653307, 7.018018], [11.756092, 9.713017, 8.625685], [0.297412, 11.647538, 9.894373], [2.165414, 9.712169, 9.895207], [2.213989, 11.647658, 11.160981], [11.781767, 9.68129, 12.775035], [6.053827, 11.655444, 7.016838], [4.086429, 9.714363, 8.624119], [4.133998, 11.650537, 9.891019], [6.007682, 9.7141, 9.895376], [6.053966, 11.648099, 11.167276], [4.110511, 9.714686, 12.737953], [9.890835, 11.652868, 7.016443], [7.922936, 9.715302, 8.626117], [7.975986, 11.650828, 9.893277], [9.840617, 9.710474, 9.904385], [9.888272, 11.647596, 11.170747], [7.935214, 9.727732, 12.781365], [2.11293, 7.773493, 7.011106], [0.141041, 5.829216, 8.619622], [11.702748, 7.768354, 9.878548], [2.06121, 5.830408, 9.884732], [2.113415, 7.770132, 11.144632], [0.140798, 5.804887, 12.745611], [5.954789, 7.7749, 7.009556], [3.982939, 5.832012, 8.618252], [4.03655, 7.773321, 9.874345], [5.902484, 5.833067, 9.894229], [5.953711, 7.771391, 11.150486], [3.971263, 5.85283, 12.735343], [9.78809, 7.772658, 7.009837], [7.818953, 5.831139, 8.621007], [7.874052, 7.773259, 9.880585], [9.733693, 5.83058, 9.897314], [9.787, 7.770073, 11.153696], [7.812333, 5.842708, 12.783961], [2.010792, 3.887177, 7.01339], [0.039524, 1.950233, 8.631556], [11.598054, 3.88951, 9.881815], [1.959836, 1.950939, 9.901377], [2.011452, 3.894627, 11.151084], [0.016256, 1.942624, 12.760469], [5.849586, 3.88954, 7.012322], [3.880879, 1.951898, 8.630633], [3.932335, 3.89496, 9.881989], [5.798397, 1.955458, 9.908801], [5.850394, 3.89515, 11.156485], [3.854267, 1.976137, 12.775789], [9.682343, 3.887379, 7.012203], [7.717313, 1.950322, 8.632614], [7.763418, 3.893031, 9.886392], [9.631278, 1.951555, 9.905498], [9.683984, 3.893384, 11.15997], [7.705151, 1.953882, 12.795224], [1.913219, 0.013716, 7.020252], [11.853452, 13.58808, 8.636997], [-0.005885, 0.014419, 9.898297], [2.262922, 13.586719, 9.911195], [1.912615, 0.017796, 11.167463], [11.850407, 13.576634, 12.795006], [5.749609, 0.016005, 7.01953], [4.183458, 13.5882, 8.635887], [3.831083, 0.01788, 9.898275], [6.102031, 13.590513, 9.909842], [5.751899, 0.017806, 11.172326], [4.199054, 13.587149, 12.783463], [9.586078, 0.013448, 7.01889], [8.020215, 13.588372, 8.638087], [7.665824, 0.017021, 9.899284], [9.937646, 13.585524, 9.91228], [9.586239, 0.016623, 11.17807], [8.026887, 13.593217, 12.783734], [8.258934, 10.531097, 19.796338], [8.99055, 12.843227, 17.918145], [6.509727, 12.328938, 16.222929], [9.253367, 6.244884, 19.877577], [9.941999, 8.623763, 18.054298], [7.480234, 8.110377, 16.339025], [10.15156, 1.938949, 19.804057], [10.9061, 4.36772, 18.080799], [8.459533, 3.954686, 16.324048], [4.088828, 11.868007, 19.796293], [4.856373, 14.21948, 17.965695], [2.394841, 13.773343, 16.248083], [5.109568, 7.64997, 19.898361], [5.79494, 10.009552, 18.033993], [3.305405, 9.497689, 16.376268], [6.060177, 3.32875, 19.861334], [6.77054, 5.770877, 18.1131], [4.286842, 5.331685, 16.441589], [7.320699, 14.654842, 19.755266], [7.698495, 1.535657, 17.981519], [5.220977, 1.114625, 16.28796], [0.864837, 9.104783, 19.873442], [1.620704, 11.432089, 18.015849], [10.6915, 10.952237, 16.257684], [1.846434, 4.742933, 19.911913], [2.592683, 7.187956, 18.176727], [11.683956, 6.761523, 16.400831], [2.750424, 0.480078, 19.802434], [3.551914, 2.93021, 18.108986], [1.127487, 2.563726, 16.333945], [11.407848, 13.294053, 19.75969], [0.307078, 0.137302, 17.959956], [9.774872, 15.225955, 16.190903]]}}, "notes_on_the_results": {"warnings": ["One barrier is too near zero for this method to settle the type of alignment."]}, "run_times": ["HSE06 bands of a free sheet in our DFT code, on 12×12 k-points, 2 runs (3 to 6 atoms): 24 to 75 s each on 16 vCPUs (Intel Xeon).", "HSE06 bands of a free sheet with spin–orbit coupling in our DFT code, on 12×12 k-points, 2 runs (3 to 6 atoms): 322 to 944 s each on 16 vCPUs (AMD EPYC, Intel Xeon).", "r²SCAN bands of a free sheet with spin–orbit coupling in our DFT code, on 24×24 k-points, 2 runs (3 to 6 atoms): 55 to 64 s each on 16 vCPUs (Intel Xeon).", "relaxation in r²SCAN+rVV10, in our DFT code (105 atoms): 161 s on 16 vCPUs (AMD EPYC).", "single point in r²SCAN+rVV10, in our DFT code, 3 runs (33 to 105 atoms): 53 to 83 s each on 16 vCPUs (AMD EPYC, Intel Xeon)."]}